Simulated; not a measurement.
{"material": "amorphous SiO₂/largely crystalline HfO₂ with an oxide layer of 50% Ca and 50% Ta", "family": "dipole layers between amorphous silica and largely crystalline hafnia", "design": {"dopant": "Ta", "codopant": "Ca", "share": 50}, "added_cations_1e14_per_cm2": {"Ca": 3.63, "Ta": 3.63}, "method": "Learned potentials made this structure. NEP89 quenched the two films, and PET-MAD relaxed them, and then, with every mass set to 25 u, melted the middle of the stack at 5000 K, held it at 3200 K for 4.5 ps, cooled it to 1400 K in 9 ps and then to 100 K, and relaxed it. r²SCAN at 500 eV (PAW, Γ point, dipole correction) then relaxed it for up to 12 steps, towards 0.12 eV/Å. Atoms tagged 0 stayed where the potentials put them, and those tagged 2 moved as one body. The undoped stacks' and crystalline oxides' values were calculated beforehand in the DFT code, with the same PAW files. A threshold shift is the vacuum step of a blank, which is the same stack with a layer of HfO₂, less this stack's.", "check_against_measurements": "This method missed its check: for six elements, differences between mean shifts were 0.32 V off, where 0.25 was allowed and predicting no change gives 0.44. That supports a large change's direction, and not its size. The other quantities are unchecked. No measured shift was compared for Ca.", "limits": "There is no silicon channel, gate metal or fixed charge, and the layer was put at the interface by hand. The potentials have no explicit long-range electrostatics. PET-MAD's energies favour large dipoles more than r²SCAN's do, so it probably exaggerates differences between layers. The slab's free faces can set its gap. The melt's height is fixed by an assumed volume for each oxide, which the added thickness mostly repeats.", "note": "This is one small glass. Its step scatters from glass to glass by 0.6 to 1.2 V, depending on the layer, so only the mean of many is a prediction. A state's shares are as the DFT code divides it among the atoms, and another division would give other shares.", "zero_of_the_shifts": "The blank only adds HfO₂ to HfO₂, which should shift nothing, yet its vacuum step lies 0.26 ± 0.05 V from that of the stack with no layer, for an unknown cause. So the zero of these shifts is unsure by about that much, and those from the blank were mostly more negative than the measured ones.", "threshold_shift_of_all_cells_V": {"mean": -0.554, "standard_error": 0.076, "cells": 128, "mean_from_the_stack_with_no_layer": -0.289}, "r2SCAN": {"vacuum_step_hafnia_less_silica_eV": 0.245, "slab_gap_eV": 3.786, "highest_filled_state_shares": {"O": 0.96, "Si": 0.0, "Hf": 0.04, "Ca": 0.0, "Ta": 0.0}, "lowest_empty_state_shares": {"O": 0.61, "Si": 0.38, "Hf": 0.0, "Ca": 0.01, "Ta": 0.0}, "threshold_shift_V": -1.864, "largest_force_left_eV_per_angstrom": 0.106, "dopants": {"Ca": {"effective_coordination_number": 4.32, "oxygen_bond_angstrom": 2.329, "share_of_its_oxygens_on_Si": 0.8, "share_of_its_oxygens_on_Hf": 0.47}, "Ta": {"effective_coordination_number": 5.84, "oxygen_bond_angstrom": 1.989, "share_of_its_oxygens_on_Si": 0.27, "share_of_its_oxygens_on_Hf": 0.73}}, "Si_O_Si_bridges": 40, "oxygens_on_one_Si": 16, "O_O_bonds": 0}, "structure_from_the_learned_potentials": {"cell_angstrom": [10.5, 10.5, 30.0], "elements": "O O O O O O Si Si O Si Si O Si Si O O O Si O O O O O Si O Si O O O O O O Si O O Si Si Si O Si O O O O Si O O O Si O O Si Si Si O Si O O O Si O Si O O O Si O O O Si O O O Hf O Hf O O Hf O O O O O Hf Hf O O O O O O Hf O Hf O O O O Hf O O O O O O Hf Hf Hf Hf O O Hf O O O Hf Hf O O O Hf O O O Hf Hf Hf O Hf O O O Hf Hf O O Hf O O O O O Hf Ca Ca O O Ta Ta O O O O O Ta O O Ca Ta O Ca O O O O", "tags": "0100101101011100000011111000011001011101100101010000111000100011111111112112211222121222121121121111222111121211222221222121222221211211121121111111111111111111111111", "positions_angstrom": [[6.141, 8.973, 7.789], [8.042, 3.463, 11.228], [9.391, 1.949, 9.549], [10.166, 5.298, 6.743], [0.837, 7.925, 10.522], [6.963, 2.756, 8.902], [8.346, 3.196, 9.657], [2.099, 8.728, 17.364], [1.742, 6.793, 5.971], [4.903, 8.701, 10.799], [8.683, 5.002, 7.349], [8.774, 0.43, 11.58], [7.258, 4.69, 11.941], [8.515, 9.64, 15.535], [5.403, 3.307, 6.944], [3.148, 7.397, 8.148], [1.824, 9.548, 8.472], [3.17, 6.574, 6.743], [3.683, 3.306, 8.922], [4.172, 9.455, 9.538], [3.379, 9.745, 17.418], [0.085, 1.609, 12.974], [6.802, 7.378, 13.341], [3.339, 3.074, 10.517], [6.518, 8.434, 10.952], [0.199, 6.823, 6.493], [8.494, 9.266, 7.065], [4.538, 7.1, 6.015], [6.724, 8.22, 5.494], [4.344, 1.968, 11.209], [2.574, 7.632, 16.269], [7.877, 6.436, 7.128], [0.592, 8.653, 9.059], [1.877, 2.691, 11.159], [10.077, 9.801, 9.542], [9.029, 0.417, 9.997], [0.146, 8.101, 12.032], [4.91, 2.647, 16.826], [7.638, 0.006, 9.303], [7.552, 7.569, 11.89], [5.895, 4.002, 16.837], [3.407, 5.007, 6.995], [8.854, 4.558, 8.923], [7.912, 6.065, 11.402], [5.357, 8.448, 6.432], [0.774, 6.989, 13.001], [4.016, 9.436, 6.774], [5.318, 0.957, 13.596], [8.147, 7.855, 6.283], [7.968, 3.675, 6.664], [6.979, 1.038, 6.956], [7.304, 10.127, 7.777], [4.252, 0.793, 12.43], [4.761, 5.593, 10.384], [3.658, 2.599, 15.747], [4.506, 4.257, 7.91], [0.11, 7.644, 7.895], [5.345, 5.358, 8.824], [9.013, 8.201, 11.872], [3.329, 9.028, 8.223], [9.567, 7.525, 5.515], [6.842, 2.643, 7.292], [10.49, 7.893, 20.474], [7.155, 4.493, 13.531], [4.375, 7.117, 10.819], [9.685, 0.247, 12.906], [3.418, 4.723, 10.881], [9.599, 0.106, 16.276], [5.759, 4.826, 11.366], [1.602, 2.112, 12.714], [0.315, 9.582, 12.747], [4.409, 9.699, 11.97], [10.418, 3.666, 24.504], [3.965, 9.37, 19.45], [4.32, 2.504, 18.349], [10.416, 10.356, 22.979], [5.166, 9.238, 22.692], [6.99, 5.899, 20.802], [5.107, 6.399, 20.281], [5.166, 6.516, 22.492], [5.167, 3.986, 22.682], [6.914, 3.667, 24.502], [9.103, 2.799, 18.532], [8.666, 9.242, 22.686], [5.186, 2.081, 20.305], [6.916, 5.105, 22.973], [10.419, 6.472, 24.444], [10.414, 1.223, 24.456], [8.866, 5.372, 18.657], [1.665, 9.236, 22.687], [10.358, 5.382, 20.86], [3.256, 5.386, 20.867], [1.665, 7.764, 24.076], [3.207, 0.148, 20.758], [7.889, 4.118, 17.256], [8.667, 3.991, 22.69], [4.156, 6.171, 18.436], [2.701, 0.942, 12.947], [3.061, 4.388, 17.192], [3.835, 6.092, 16.384], [5.174, 1.265, 22.495], [8.666, 6.519, 22.49], [3.413, 8.912, 24.506], [7.296, 10.416, 20.775], [5.373, 0.34, 19.123], [3.604, 7.846, 20.76], [7.062, 9.695, 18.822], [1.666, 2.517, 24.081], [8.783, 6.629, 20.296], [5.166, 7.766, 24.079], [1.031, 1.788, 15.789], [4.719, 5.443, 14.558], [10.418, 5.103, 22.973], [3.417, 6.47, 24.448], [1.671, 6.514, 22.49], [10.414, 8.914, 24.503], [3.416, 10.351, 22.978], [0.057, 4.177, 19.194], [6.916, 6.473, 24.447], [6.917, 8.915, 24.505], [8.667, 1.271, 22.495], [1.592, 1.548, 20.368], [1.668, 3.984, 22.686], [5.59, 7.238, 16.047], [3.418, 3.664, 24.503], [3.417, 5.102, 22.973], [8.665, 7.769, 24.075], [5.168, 2.519, 24.077], [3.419, 1.222, 24.447], [8.679, 1.544, 20.4], [1.662, 1.264, 22.498], [8.505, 8.252, 19.044], [0.357, 3.832, 16.966], [6.916, 10.357, 22.98], [10.284, 9.408, 19.087], [10.479, 0.076, 20.821], [5.715, 8.225, 19.351], [8.667, 2.518, 24.081], [5.887, 1.488, 16.343], [1.742, 3.043, 18.971], [6.921, 1.224, 24.455], [2.002, 8.549, 19.028], [10.412, 2.706, 20.695], [1.786, 6.924, 20.457], [2.504, 5.495, 13.021], [0.292, 7.087, 15.368], [8.586, 2.651, 16.092], [1.849, 3.38, 13.704], [1.931, 3.515, 15.782], [3.319, 4.24, 19.169], [8.963, 8.199, 15.095], [7.915, 5.548, 15.875], [3.318, 2.771, 20.715], [2.028, 5.389, 15.202], [0.758, 0.765, 18.483], [6.486, 6.168, 14.784], [0.503, 8.745, 17.167], [1.607, 5.579, 18.979], [5.066, 10.082, 15.689], [10.118, 1.703, 17.057], [5.162, 4.281, 19.79], [7.055, 2.138, 14.428], [8.762, 0.327, 18.701], [8.52, 0.122, 14.084], [7.195, 9.66, 16.518], [7.063, 2.637, 20.438]]}, "structure_after_r2SCAN": {"cell_angstrom": [10.5, 10.5, 30.0], "elements": "O O O O O O Si Si O Si Si O Si Si O O O Si O O O O O Si O Si O O O O O O Si O O Si Si Si O Si O O O O Si O O O Si O O Si Si Si O Si O O O Si O Si O O O Si O O O Si O O O Hf O Hf O O Hf O O O O O Hf Hf O O O O O O Hf O Hf O O O O Hf O O O O O O Hf Hf Hf Hf O O Hf O O O Hf Hf O O O Hf O O O Hf Hf Hf O Hf O O O Hf Hf O O Hf O O O O O Hf Ca Ca O O Ta Ta O O O O O Ta O O Ca Ta O Ca O O O O", "tags": "0100101101011100000011111000011001011101100101010000111000100011111111112112211222121222121121121111222111121211222221222121222221211211121121111111111111111111111111", "positions_angstrom": [[6.141, 8.973, 7.789], [8.092, 3.532, 11.21], [9.391, 1.949, 9.549], [10.166, 5.298, 6.743], [0.935, 7.94, 10.492], [6.963, 2.756, 8.902], [8.354, 3.194, 9.652], [2.632, 9.264, 17.053], [1.742, 6.793, 5.971], [4.959, 8.767, 10.801], [8.683, 5.002, 7.349], [8.898, 0.571, 11.57], [7.438, 4.871, 11.862], [9.009, 10.042, 15.463], [5.403, 3.307, 6.944], [3.148, 7.397, 8.148], [1.824, 9.548, 8.472], [3.17, 6.574, 6.743], [3.683, 3.306, 8.922], [4.172, 9.455, 9.538], [3.922, 10.284, 17.096], [0.327, 1.785, 12.951], [7.143, 7.548, 13.248], [3.457, 3.11, 10.515], [6.572, 8.475, 10.844], [0.199, 6.823, 6.493], [8.494, 9.266, 7.065], [4.538, 7.1, 6.015], [6.724, 8.22, 5.494], [4.53, 2.052, 11.148], [3.063, 8.184, 15.933], [7.877, 6.436, 7.128], [0.592, 8.653, 9.059], [2.013, 2.686, 11.106], [10.077, 9.801, 9.542], [9.042, 0.424, 9.99], [0.22, 8.239, 11.981], [5.519, 3.209, 16.469], [7.638, 0.006, 9.303], [7.702, 7.694, 11.742], [6.568, 4.558, 16.375], [3.407, 5.007, 6.995], [8.854, 4.558, 8.923], [8.068, 6.203, 11.201], [5.357, 8.448, 6.432], [0.763, 7.136, 12.982], [4.016, 9.436, 6.774], [5.672, 1.132, 13.444], [8.147, 7.855, 6.283], [7.968, 3.675, 6.664], [6.979, 1.038, 6.956], [7.304, 10.127, 7.777], [4.492, 0.936, 12.409], [4.851, 5.655, 10.401], [4.243, 3.121, 15.432], [4.506, 4.257, 7.91], [0.11, 7.644, 7.895], [5.345, 5.358, 8.824], [9.124, 8.394, 11.683], [3.329, 9.028, 8.223], [9.567, 7.525, 5.515], [6.842, 2.643, 7.292], [11.155, 8.474, 20.224], [7.525, 4.734, 13.445], [4.408, 7.175, 10.854], [9.92, 0.439, 12.819], [3.546, 4.754, 10.872], [10.167, 0.554, 16.004], [5.903, 4.985, 11.387], [1.85, 2.295, 12.723], [0.494, 9.75, 12.57], [4.553, 9.82, 11.956], [11.108, 4.316, 24.203], [4.565, 9.939, 19.132], [5.021, 3.127, 18.022], [11.106, 11.006, 22.677], [5.856, 9.888, 22.39], [7.656, 6.509, 20.503], [5.768, 6.998, 19.976], [5.856, 7.166, 22.191], [5.857, 4.636, 22.381], [7.604, 4.317, 24.2], [9.778, 3.336, 18.268], [9.356, 9.892, 22.384], [5.862, 2.657, 19.985], [7.606, 5.755, 22.671], [11.108, 7.122, 24.142], [11.104, 1.873, 24.154], [9.55, 5.929, 18.358], [2.355, 9.886, 22.386], [11.066, 5.985, 20.555], [3.921, 5.978, 20.558], [2.355, 8.414, 23.774], [3.861, 0.743, 20.441], [8.551, 4.576, 17.017], [9.357, 4.641, 22.388], [4.746, 6.738, 18.14], [2.976, 1.155, 13.01], [3.662, 4.914, 16.887], [4.303, 6.649, 16.116], [5.864, 1.915, 22.193], [9.356, 7.169, 22.188], [4.103, 9.562, 24.204], [7.934, 11.075, 20.511], [5.989, 0.91, 18.817], [4.249, 8.437, 20.452], [7.681, 10.27, 18.605], [2.356, 3.167, 23.779], [9.457, 7.195, 20.012], [5.855, 8.416, 23.777], [1.627, 2.239, 15.6], [5.174, 5.822, 14.441], [11.108, 5.753, 22.671], [4.107, 7.12, 24.146], [2.36, 7.164, 22.188], [11.104, 9.564, 24.201], [4.106, 11.001, 22.676], [0.736, 4.75, 18.904], [7.605, 7.123, 24.145], [7.606, 9.565, 24.203], [9.357, 1.921, 22.193], [2.266, 2.142, 20.073], [2.358, 4.634, 22.384], [6.167, 7.618, 15.9], [4.107, 4.314, 24.201], [4.107, 5.752, 22.671], [9.355, 8.419, 23.773], [5.858, 3.169, 23.775], [4.109, 1.872, 24.146], [9.35, 2.157, 20.113], [2.352, 1.914, 22.196], [9.133, 8.84, 18.849], [0.917, 4.38, 16.68], [7.606, 11.007, 22.678], [10.921, 9.966, 18.866], [11.137, 0.692, 20.543], [6.326, 8.802, 19.034], [9.356, 3.168, 23.78], [6.465, 2.0, 16.047], [2.41, 3.605, 18.65], [7.61, 1.874, 24.153], [2.626, 9.093, 18.724], [11.094, 3.309, 20.406], [2.439, 7.492, 20.15], [2.556, 5.863, 12.74], [0.495, 7.218, 15.431], [9.159, 3.08, 15.852], [2.142, 3.695, 13.503], [2.489, 3.989, 15.541], [3.989, 4.825, 18.86], [9.416, 8.594, 15.042], [8.68, 5.964, 15.629], [4.007, 3.372, 20.394], [2.488, 5.832, 14.916], [1.412, 1.295, 18.214], [6.969, 6.384, 14.75], [1.024, 9.225, 16.967], [2.252, 6.155, 18.647], [5.611, 10.53, 15.522], [10.679, 2.146, 16.816], [5.844, 4.902, 19.444], [7.566, 2.462, 14.169], [9.411, 0.909, 18.412], [8.784, 0.393, 14.005], [7.723, 10.15, 16.46], [7.731, 3.251, 20.042]]}, "run_times": ["melt and quench of 2 cells with the learned potential PET-MAD, 64 runs (166 atoms): 2,098 to 5,606 s each on 4 vCPUs (AMD EPYC, Intel Xeon).", "r²SCAN relaxation, 128 runs (166 atoms): 123 to 838 s each on 16 vCPUs (AMD EPYC, Intel Xeon).", "HSE06 single point, 4 runs (166 atoms): 647 to 908 s each on 16 vCPUs (AMD EPYC, Intel Xeon)."]}